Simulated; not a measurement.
{"formula": "Rb2PdF6", "space_group": "Fm-3m", "property": "point defect", "of": {"defect": "interstitial Pd"}, "method": {"name": "r²SCAN supercell at one k-point, searched from several starting structures in PBEsol, corrected for its size, and set against HSE06's band edges", "program": "VASP 6.6.1, with our DFT code for the band edges and the permittivity, and pydefect 0.10.1 for the correction"}, "notes": ["Each charge's spin was chosen at a k-point that splits degenerate levels, and in PBEsol unless another came close there, so a higher one may be the true one. Only its likeliest places were calculated, so a lower one may have been missed. Only the nearest neighbours are listed, so longer bonds may be left out.", "The remaining notes are on the crystal's structure and ground state.", "In our tests on compounds of Rh, Ir, Pd, Pt or Au with oxygen or a halogen, the gap in r²SCAN was typically 30 to 50% narrower than HSE06's, which may itself be too wide."], "caution": "Some of these results are doubtful; see the notes after them.", "structure": {"cell": {"a": 8.538}, "sites": [["Rb", "8c", 0.25, 0.25, 0.25], ["Pd", "4a", 0, 0, 0], ["F", "24e", 0.2246, 0, 0]], "relaxed_in": "r²SCAN", "starting_structure": "a calculated one from the Materials Project"}, "values": {"stable_charges": null, "transition_levels": null, "formation_energy_with_fermi_level_at_valence_band_top_eV": null, "formation_energy_with_fermi_level_in_mid_gap_eV": null}, "ground_state": {"method": "r²SCAN", "program": "our DFT code", "energy_above_hull_meV_per_atom": 0, "magnetic_order": "none"}, "notes_on_the_results": {"notes": ["Charges from +4 to −4 were calculated, in a supercell of 54 atoms whose images lie 10.5 Å apart. There, at one mean-value k-point, away from Γ, VASP relaxed 22 defect structures with PBEsol, and then, with r²SCAN, the best at each charge that the defect held. A relaxation stops, often at its first step in the second functional, once it is predicted to gain under 4 meV more in the first or 8 meV in the second, and that gain is counted. One that runs out of steps may have up to 50 meV left. The size correction (after Kumagai and Oba) uses a static permittivity of 4.9.", "The band edges are HSE06's, by our DFT code, 4.6 eV apart. Aligned by the mean electrostatic potential, HSE06's valence-band top lies 1.32 eV below r²SCAN's, and its conduction-band bottom 0.54 eV above r²SCAN's, whose gap is 2.75 eV with the supercell's settings. Unless it is said below, a deep level stays put while those edges move, so its depth changes by that edge's shift.", "The defect's levels aren't settled, since at a charge of +4 and 0 a run didn't finish or didn't settle.", "The study goes on without counting those runs of the defect, so none of the numbers below is settled. That leaves no calculated state at a charge of +4, though one there may be stable. It may lie far lower, so any formation energy below may be far too high, and any charge beyond those that were calculated is a guess. As the Fermi level rises through the gap, the defect's charge goes from +2 to +1, then 0, then −1, then −3. (+2/+1) lies 2.32 eV above the valence-band top and 2.29 eV below the conduction-band bottom. (+1/0) lies 2.89 eV above the valence-band top and 1.72 eV below the conduction-band bottom. (0/−1) lies 3.53 eV above the valence-band top and 1.08 eV below the conduction-band bottom. (−1/−3) lies 3.77 eV above the valence-band top and 0.84 eV below the conduction-band bottom. It takes more than one electron at once (negative U), and there the charge −2 lies 0.26 eV higher.", "At a charge of +2, with two unpaired electrons and 76% of the atoms' spin on one Pd, it has 6 F at 2.16 Å. At a charge of +1, with one unpaired electron and 71% of the atoms' spin on one Pd, it has 6 F at 2.14 to 2.18 Å. At a charge of 0, it has 6 F at 2.15 Å. At a charge of −1, with one unpaired electron, it has 6 F at 2.14 Å. At a charge of −3, with three unpaired electrons and 72% of the atoms' spin on six Pd, it has 6 F at 2.08 to 2.12 Å.", "Formation energy, not settled: 0.23 eV with the Fermi level in mid-gap (−4.38 eV at the valence-band top and −1.92 eV at the conduction-band bottom), under the conditions of growth that favour the defect most, with a chemical potential, counted from the element at 0 K, of −0.36 eV for Pd, in equilibrium with solid RbPdF₃ from the Materials Project. Under the conditions that favour it least, it costs 4.86 eV more. Where the energy is below zero, the defect would form until it had moved the Fermi level.", "At a charge of +1 the defect can capture a hole from the valence-band top, which frees 2.32 eV. Its luminescence isn't settled, since its levels aren't, so these numbers are only for information. The atoms then move, by 4.1 amu^½ Å in mass-weighted distance, and give 0.50 eV to phonons, so the emission peaks at 1.82 eV. Of that relaxation, 0.42 eV is the correction for the cell's size, mostly for the ions' polarisation beyond it. The motion and its forces are only those within the cell. They relax too little within the cell for the phonons' energy to be told from noise, but by a classical estimate the band is 0.38 eV wide at half its height at 300 K. As it came, that energy is 66 meV, for a Huang–Rhys factor of 7.6, which is only for information. The two states' parabolas cross 1.7 eV up, which is the classical barrier to capture without light. Any error in HSE06's gap passes into these energies.", "At a charge of +4 and 0 at least one starting structure didn't settle, or rearranged the whole cell, and is left out. Where Pd has a partly filled d or f shell, its levels are less sure, since r²SCAN misplaces such a shell.", "Another form of this crystal is 2 meV per atom lower, so this one may be unstable to a distortion that this supercell can't hold."], "on_the_method": {"known_error": "This sort of defect wasn't checked systematically, but donors' levels deeper than 0.1 eV were 0.4 eV from measured ones on average, and anion vacancies' 0.6 eV; formation energies were 0.5 eV off for Schottky and Frenkel pairs, nearly all in halides, and a like calculation of neutral oxygen vacancies was 0.8 eV off."}}, "run_times": {"this_property": ["Our DFT code, r²SCAN single point (9 atoms, 4×4×4 k-mesh): 6 s on 4 vCPUs (AMD EPYC).", "Our DFT code, HSE06 single point (9 atoms, 4×4×4 k-mesh): 11 s on 16 vCPUs (AMD EPYC).", "Our DFT code, r²SCAN single point with band energies (9 atoms, 5×5×5 k-mesh, bands at 4 k-points): 7 s on 4 vCPUs (AMD EPYC).", "Our DFT code, r²SCAN DFPT Γ-point phonons, permittivity and Born charges with their ground state (9 atoms, 5×5×5 k-mesh, further k-points of its own for the field's response): 17 s on 16 vCPUs (AMD EPYC).", "pydefect, finite-size charge corrections, 27 runs: 2 to 4 s each on 4 vCPUs (AMD EPYC), summing to 62 s.", "Its runs, timed or not, include those on the perfect crystal, and any on an element, but not those behind its hull of competing phases."]}}